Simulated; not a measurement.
{"formula": "NaAgGaF6", "space_group": "P4_2nm", "property": "refractive index and optical absorption", "method": {"name": "r²SCAN by independent particles, moved to HSE06's gap, without excitons, local fields, phonons or spin–orbit coupling", "program": "dft", "known_error": "We have no test on magnets, and in our tests on 54 other crystals with direct gaps over 1.2 eV, it missed the refractive index measured below the gap by 3% on average."}, "notes": ["The onsets share the error of HSE06's gap. We have no test on such magnets, and in our tests on 44 magnetic insulators of 3d metals HSE06 missed the measured gap by 0.7 eV on average.", "The remaining notes are on the crystal's structure and ground state.", "r²SCAN can choose the wrong magnetic order, or give one to a crystal that really has none."], "caution": "Some of these results are doubtful; see the notes after them.", "structure": {"cell": {"a": 4.835, "c": 9.979}, "sites": [["Na", "2a", 0, 0, 0], ["Ag", "2a", 0, 0, 0.3273], ["Ga", "2a", 0, 0, 0.662], ["F", "4c", 0.1856, 0.1856, 0.5234], ["F", "4c", 0.1921, 0.1921, 0.8104], ["F", "4c", 0.2284, 0.2284, 0.166]], "relaxed_in": "r²SCAN", "starting_structure": "a calculated one from the Alexandria database"}, "values": {"refractive_index_at_long_wavelengths": 1.59, "electronic_permittivity": 2.52, "refractive_index_at_589_nm": 1.66, "refractive_index_at_589_nm_by_polarisation": {"across c": 1.7, "along c": 1.57}, "birefringence_at_long_wavelengths": 0.079, "birefringence_at_589_nm": 0.13, "abbe_number": null, "onset_of_direct_absorption_at_1_per_μm_eV": 2.48, "onset_above_band_gap_eV": 0.0, "onset_of_direct_absorption_at_10_per_μm_eV": 3.2, "direct_absorption_at_589_nm_per_μm": 0, "efficiency_of_an_ideal_solar_cell_0.5_μm_thick_by_direct_absorption_percent": 6.4}, "ground_state": {"method": "r²SCAN", "program": "dft", "energy_above_hull_meV_per_atom": 39, "magnetic_order": "antiferromagnetic"}, "notes_on_the_results": {"notes": ["Every transition is moved up by 1.81 eV, which makes the least direct gap 2.48 eV, as in HSE06. That is also its band gap.", "The transition across r²SCAN's least direct gap is forbidden or nearly so: its Kane energy 2|p|²/m is under 0.01 eV. No transition at that point up to 3.0 eV higher has a mean Kane energy of 1 eV.", "The polarisations' onsets lie close together: their spread, from where one reaches 1 per μm to where all do, is 0.03 eV.", "Up to 9 eV, the mean ε₂, smoothed by 0.1 eV, has peaks of 2.8 at 3.3 eV, 0.57 at 3.9 eV, 1.5 at 5.0 eV and 1.2 at 6.1 eV.", "The mean index rises by 0.0438 from 656 to 486 nm, for an Abbe number of 15.1, which doesn't count, since the crystal absorbs at or near those wavelengths.", "Sunlight (AM1.5G) offers 6.5 mA/cm² above the band gap of 2.48 eV, of which a film 500 nm thick on a mirror, with no reflection at its front, absorbs 3.2. With only the radiative loss of a perfect absorber with that gap, a film's efficiency would be 6.4%. That is as uncertain as the absorption near the edge.", "The shift exceeds the gap that it corrects, so the strength of the absorption near the edge is uncertain. Where that absorption is strong, the index is uncertain too, even at long wavelengths. In a magnet one shift for all transitions is crude, and those within an ion's own shell, which colour many such crystals, are missing.", "The order of its spins splits polarisations that the given structure makes alike, so the spread of the onsets is unsure, and the birefringence may owe something to that order.", "The remaining notes are on the crystal's structure and ground state.", "Without a U, the gap in r²SCAN of a compound with moments on an open d shell can be several times too narrow."]}, "run_times": {"this_property": ["HSE06 single point with band energies (36 atoms, 45 k-points, bands at 8 k-points, spin-polarised): 3.1 min on 32 vCPUs (Intel Xeon).", "r²SCAN single point with independent-particle optics (36 atoms, 96 k-points, 269 bands, k·p interpolation between the k-points, spin-polarised): 4.5 min on 16 vCPUs (Intel Xeon).", "r²SCAN single point with independent-particle optics (36 atoms, 96 k-points, 1 k-point for the optics, 46 empty bands, spin-polarised): 2.5 min on 16 vCPUs (Intel Xeon).", "Together these used 3.5 vCPU-hours."]}}